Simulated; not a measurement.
{"formula": "CuSbS2", "space_group": "Pnma", "property": "relaxed structure and ground state", "method": {"name": "MS2", "program": "VASP 6.6.1", "in_general": "The crystal is relaxed with density functional theory in VASP, a plane-wave PAW code, using MS2, a meta-GGA functional, with spin. DFT starts from a learned potential's guess (PET-MAD or PET-OMat) where that lies near the starting structure, and from the starting structure too where the guess goes far. A few collinear magnetic orders are tried wherever a moment survives, and the relaxation keeps the starting symmetry unless such an order lowers it. All this is at 0 K, for perfectly ordered crystals, without zero-point energy, spin–orbit coupling, a Hubbard U or long-range dispersion forces. VASP gives the energies, forces and stresses, and our own optimiser moves the atoms and the cell, with the stress corrected for the finite cutoff. In our tests, runs on one structure settled in states up to 0.17 eV per atom apart, and volumes were up to 8% too small."}, "caution": "Some of these results are doubtful; see the notes after them.", "values": {"volume_Å3_per_atom": 20.39, "density_g_per_cm3": 5.08, "formation_energy_eV_per_atom": -0.215, "band_gap_eV": 0.75, "least_direct_gap_eV": 1.0, "magnetic_order": "none"}, "structure": {"cell": {"a": 6.037, "b": 3.79, "c": 14.257}, "sites": [["Cu", "4c", 0.2487, 0.25, 0.1699], ["Sb", "4c", 0.2797, 0.25, 0.9402], ["S", "4c", 0.1258, 0.25, 0.323], ["S", "4c", 0.3795, 0.25, 0.5955]], "relaxed_in": "MS2", "starting_structure": "a measured one from the Crystallography Open Database", "before_relaxation": {"space_group": "Pnma", "cell": {"a": 6.016, "b": 3.797, "c": 14.499}, "sites": [["Cu", "4c", 0.2463, 0.25, 0.1721], ["Sb", "4c", 0.2755, 0.25, 0.9364], ["S", "4c", 0.131, 0.25, 0.3213], ["S", "4c", 0.376, 0.25, 0.596]]}}, "measured": ["Measured at an unlisted temperature: a = 6.016 Å, b = 3.797 Å and c = 14.499 Å (Razmara et al., Mineralogical Magazine, 1997; COD 9009503). The relaxed volume is 1.5% smaller. In the measured cell, the relaxed fractional coordinates put every atom within 0.07 Å of its measured place."], "notes_on_the_results": {"notes": ["Relaxed CuSbS₂: space group Pnma, 16 atoms in the primitive cell, 20.39 Å³ per atom, 5.08 g/cm³", "Neighbours: Cu has 4 S (1 at 2.28, 2 at 2.30 and 1 at 2.31 Å) [CuS₄ tetrahedron]. Sb has 5 S (1 at 2.47, 2 at 2.59 and 2 at 3.07 Å) [1 more S at 3.66 Å]. S1 has 2 Cu at 2.28 and 2.31 Å (111° apart) and 2 Sb at 2.59 Å. S2 has 2 Cu at 2.30 Å and 3 Sb (1 at 2.47 and 2 at 3.07 Å). The shortest Cu–Sb distance is 3.28 Å, Sb–Sb 3.68 Å and Cu–Cu 3.79 Å.", "The strongest bonds, judged by their lengths, form layers, but the longer bonds between those, of which the shortest is Sb–S at 3.07 Å, add up to enough for the network to count as three-dimensional. They wouldn't if all were about 0.1 Å longer, so calling it three-dimensional says little about how firmly the layers hold.", "Formation energy: −0.215 eV per atom, from fcc Cu (space group Fm-3m), rhombohedral Sb (space group R-3m) and orthorhombic S₈ (space group Fddd).", "Magnetism: no moments survive from a start with parallel spins.", "Band gap (MS2): 0.75 eV, indirect, from Γ to a point near k = (0.48, 0.48, 0.48). The least direct gap is 1.00 eV, at a point near k = (0.14, 0, 0). Here k is in the reciprocal axes of the conventional cell.", "With the PAW file Sb_sv_GW, MS2's forces can be rough on this run's grid, so the atoms' positions and the cell may be slightly off, and with them the gap and its edges' k-points."], "on_the_method": {"caveats": ["With the PAW file Sb_sv_GW, MS2's forces can be rough on this run's grid, so the atoms' positions and the cell may be slightly off, and with them the gap and its edges' k-points."]}}, "run_times": {"this_calculation": ["VASP, MS2 single point (16 atoms, 16 k-points, spin-polarised, light settings): 19 min on 4 vCPUs (AMD EPYC).", "VASP, MS2 single point (16 atoms, 96 k-points): 10 min on 16 vCPUs (AMD EPYC).", "The learned potential PET-OMat, finite-difference Hessian to precondition DFT's relaxation, 2 runs (16 atoms): 8 to 16 s each on 4 vCPUs (AMD EPYC).", "VASP, MS2 relaxation, 2 runs (16 atoms): 24 min (72 k-points, 3 steps) and 24 min (30 k-points, 5 steps) on 16 vCPUs.", "VASP, MS2 single point with band energies (16 atoms, 72 k-points, bands at 154 k-points): 21 min on 16 vCPUs (AMD EPYC).", "Together these used 22 vCPU-hours."]}}